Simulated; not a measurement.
{"formula": "Sc2Ti4Ga3N3", "space_group": "C2/c", "property": "relaxed structure and formation energy", "method": {"name": "r²SCAN", "program": "dft", "known_error": "On compounds other than oxides and halides in our tests, it missed measured formation enthalpies by 0.06 eV per atom and volumes by 1.6% on average. Its competing phases and elements may have used any of our builds. Put on one zero, their energies agreed within 0.13 meV per atom in nine of ten, but about one magnetic run in fifty ended in another state."}, "notes": ["A learned potential took the relaxation's first steps, and DFT finished it. No distortion of lower symmetry was looked for, except any that an order of spins or orbitals brings, so the crystal may be unstable against one.", "The hull is built from a list of measured and predicted phases of these elements, in the same method. Most of those were relaxed by a learned potential and then loosely by DFT, which in a few left the potential's cell as it was.", "In our tests the cohesive energies of 22 transition metals missed by 0.4 eV per atom on average, and a compound carries its elements' errors in proportion.", "The states at the Fermi level are averaged over about 0.1 eV.", "A label such as Ti1 counts that element's sites, in the structure's order.", "Our list of phases has no other structure of this formula, so none was compared."], "values": {"formation_energy_eV_per_atom": -1.363, "energy_above_hull_meV_per_atom": 0, "cohesive_energy_eV_per_atom": 5.5, "band_gap_eV": 0.0, "states_at_fermi_level_per_eV_per_atom": 0.37, "unenhanced_sommerfeld_coefficient_mJ_per_K2_per_mol_of_atoms": 0.87, "density_g_per_cm3": 5.39, "volume_Å3_per_atom": 13.68, "magnetic_order": "none", "dimensions_of_bonding": 3, "is_polar": false, "nearest_neighbours_Å": {"Ti–N": 2.06, "Sc–N": 2.23, "Ga–Ga": 2.73}, "neighbours": {"Sc": "3 N (2 at 2.23 and 1 at 2.26 Å), 8 Ti at 2.98 to 3.13 Å, 3 Ga (1 at 3.04 and 2 at 3.07 Å) and 1 Sc at 3.20 Å", "Ti1 and Ti2": "3 N at 2.06 to 2.09 Å, 3 Ga at 2.75 to 2.77 Å, 5 Ti at 2.78 to 3.11 Å and 4 Sc at 2.98 to 3.13 Å", "Ga1 and Ga2": "4 Ga at 2.73 to 2.74 Å, 4 Ti at 2.75 to 2.77 Å and 2 Sc at 3.04 to 3.07 Å", "N1 and N2": "4 Ti at 2.06 to 2.09 Å and 2 Sc at 2.23 to 2.26 Å [NTi₄Sc₂ octahedron, angles 84 to 97°]"}, "lowest_mixture_of_other_formulas": [{"formula": "Ti2GaN", "space_group": "P6_3/mmc", "share_of_atoms": 0.667, "formation_energy_eV_per_atom": -1.325, "structure_is_from": "the Materials Project"}, {"formula": "ScGa", "space_group": "Cmcm", "share_of_atoms": 0.167, "formation_energy_eV_per_atom": -0.683, "structure_is_from": "the Materials Project"}, {"formula": "ScN", "space_group": "Fm-3m", "share_of_atoms": 0.167, "formation_energy_eV_per_atom": -2.18, "structure_is_from": "the Materials Project"}], "energy_above_that_mixture_meV_per_atom": -2}, "structure": {"cell": {"a": 9.267, "b": 5.346, "c": 13.617, "beta": 103.2}, "sites": [["Sc", "8f", 0.0464, 0.081, 0.8982], ["Ti", "8f", 0.1098, 0.4112, 0.0797], ["Ti", "8f", 0.2261, 0.4191, 0.4203], ["Ga", "4e", 0, 0.478, 0.25], ["Ga", "8f", 0.2196, 0.1356, 0.2508], ["N", "4c", 0.25, 0.25, 0], ["N", "8f", 0.0838, 0.2513, 0.4999]], "relaxed_in": "r²SCAN", "before_relaxation": {"source": "a calculated one from the Open Quantum Materials Database", "space_group": "C2/c", "cell": {"a": 9.297, "b": 5.368, "c": 13.663, "beta": 103.2}, "sites": [["Sc", "8f", 0.0473, 0.0811, 0.8991], ["Ti", "8f", 0.1099, 0.4125, 0.0799], ["Ti", "8f", 0.2256, 0.4189, 0.4202], ["Ga", "4e", 0, 0.4875, 0.25], ["Ga", "8f", 0.2155, 0.1325, 0.2507], ["N", "4c", 0.25, 0.25, 0], ["N", "8f", 0.0833, 0.2499, 0.5]]}}, "notes_on_the_results": {"notes": ["Through its 3 N, Sc shares edges with 1 Sc and 2 Ti, and corners with 1 Sc (Sc–N–Sc 180°) and 8 Ti. Through its 3 N, each Ti shares edges with 1 Sc and 2 Ti, and corners with 4 Sc and 5 Ti (Ti–N–Ti 95 to 180°). That count leaves out Ga.", "The formation energy is relative to hcp Sc (ferromagnetic in r²SCAN, unlike the real metal; the moments lower that metal by about 40 meV per Sc atom), ω-Ti (lower in r²SCAN than its usual form), α-Ga and N₂ molecules.", "No lower state came from starting with parallel or opposed spins."]}, "run_times": {"relaxation_and_ground_state": ["The learned potential PET-MAD, first guess at the structure, which DFT may not use (24 atoms): 15 s on 4 vCPUs (AMD EPYC).", "r²SCAN single point, 13 runs: from 8 s (24 atoms, 120 k-points, light settings) to 62 s (24 atoms, 120 k-points, spin-polarised, light settings) on 16 vCPUs, summing to 5.7 min.", "r²SCAN relaxation (24 atoms, 120 k-points, 6 steps): 30 s on 16 vCPUs (AMD EPYC).", "r²SCAN single point with band energies (24 atoms, 160 k-points, bands at 215 k-points): 48 s on 16 vCPUs (AMD EPYC).", "Together these used 1.9 vCPU-hours."]}}